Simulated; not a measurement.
{"formula": "Ba4SiBr4", "space_group": "C2/m", "property": "relaxed structure and formation energy", "method": {"name": "r²SCAN+rVV10", "program": "dft"}, "notes": ["A learned potential took the relaxation's first steps, and DFT finished it. No distortion of lower symmetry was looked for, except any that an order of spins or orbitals brings, so the crystal may be unstable against one.", "The hull is built from a list of measured and predicted phases of these elements, in the same method. Most of those were relaxed by a learned potential and then loosely by DFT, which in a few left the potential's cell as it was.", "A label such as Ba1 counts that element's sites, in the structure's order.", "The formation energy is relative to bcc Ba, diamond Si and solid Br₂."], "caution": "Some of these results are doubtful; see the notes after them.", "structure": {"cell": {"a": 16.395, "b": 4.943, "c": 8.914, "beta": 108.83}, "sites": [["Ba", "4i", 0.1664, 0, 0.296], ["Ba", "4i", 0.4172, 0, 0.1543], ["Si", "2a", 0, 0, 0], ["Br", "4i", 0.2362, 0, 0.8222], ["Br", "4i", 0.3891, 0, 0.5213]], "relaxed_in": "r²SCAN+rVV10", "before_relaxation": {"source": "a calculated one from the Alexandria database", "space_group": "C2/m", "cell": {"a": 16.42, "b": 4.844, "c": 11.903, "beta": 120.93}, "sites": [["Ba", "4i", 0.1959, 0, 0.2763], ["Ba", "4i", 0.4214, 0, 0.1055], ["Si", "2a", 0, 0, 0], ["Br", "4i", 0.2048, 0, 0.8147], ["Br", "4i", 0.374, 0, 0.6024]]}}, "values": {"formation_energy_eV_per_atom": -1.859, "energy_above_hull_meV_per_atom": 11, "cohesive_energy_eV_per_atom": 4.04, "band_gap_eV": 0.68, "gap_is_direct": false, "least_direct_gap_eV": 0.75, "density_g_per_cm3": 4.36, "volume_Å3_per_atom": 37.99, "magnetic_order": "none", "dimensions_of_bonding": 3, "is_polar": false, "nearest_neighbours_Å": {"Ba–Si": 3.12, "Ba–Br": 3.25}, "neighbours": {"Ba1": "1 Si at 3.12 Å and 5 Br (2 at 3.25, 2 at 3.29 and 1 at 3.55 Å)", "Ba2": "2 Si at 3.32 Å and 5 Br (2 at 3.45, 1 at 3.54 and 2 at 3.58 Å)", "Si": "6 Ba (2 at 3.12 and 4 at 3.32 Å) [octahedron, angles 84 to 96°]", "Br1": "5 Ba (2 at 3.29, 1 at 3.45 and 2 at 3.58 Å)", "Br2": "5 Ba at 3.25 to 3.55 Å"}, "lowest_mixture_of_other_formulas": [{"formula": "Ba3SiBr2", "space_group": "Fddd", "share_of_atoms": 0.667, "formation_energy_eV_per_atom": -1.527, "structure_is_by_analogy": true}, {"formula": "BaBr2", "space_group": "Pnma", "share_of_atoms": 0.333, "formation_energy_eV_per_atom": -2.556, "structure_is_from": "the Materials Project"}], "energy_above_that_mixture_meV_per_atom": 11}, "notes_on_the_results": {"notes": ["With a gap as narrow as this crystal's, r²SCAN+rVV10 can put the wrong valley lowest, as it does in Ge.", "The crystal's relaxation moved far from the starting structure.", "Through its 5 Br, Ba1 shares a face with 1 Ba, edges with 4 Ba, and corners with 9 Ba (Ba–Br–Ba 84 to 163°). Through its 5 Br, Ba2 shares a face with 1 Ba, edges with 3 Ba, and corners with 11 Ba (Ba–Br–Ba 84 to 163°). That count leaves out Si.", "Another structure of this formula, one from Alexandria in space group C2/m too but 11% larger in volume, lies 26 meV per atom above the crystal.", "No moments survive from a start with parallel spins.", "The band gap is indirect, from Γ to the zone-boundary point k = (1, 0, 0). The least direct gap lies at the zone-boundary point k = (1, 0, 0). Here k is in the reciprocal axes of the conventional cell.", "At its size, the gap in r²SCAN+rVV10 is typically 20 to 40% too narrow, by our tests, and can be under half the real one."], "on_the_method": {"known_error": "On compounds with a large volume per atom in our tests, it missed measured formation enthalpies by 0.06 eV per atom and volumes by 1.7% on average. Its competing phases and elements may have used any of our builds. Put on one zero, their energies agreed within 0.13 meV per atom in nine of ten, but about one magnetic run in fifty ended in another state."}}, "run_times": {"relaxation_and_ground_state": ["The learned potential PET-MAD, first guess at the structure, which DFT may not use (9 atoms): 24 s on 4 vCPUs (Intel Xeon).", "r²SCAN+rVV10 single point (9 atoms, 30 k-points, spin-polarised): 12 s on 4 vCPUs (Intel Xeon).", "r²SCAN+rVV10 relaxation, 3 runs (9 atoms): from 6 s (120 k-points, 2 steps) to 21 s (48 k-points, 14 steps) on 16 vCPUs (Intel Xeon), summing to 34 s.", "r²SCAN+rVV10 single point with band energies (9 atoms, 80 k-points, bands at 137 k-points): 15 s on 16 vCPUs (Intel Xeon).", "r²SCAN+rVV10 single point with band energies (9 atoms, 80 k-points, bands at 15 k-points): 14 s on 4 vCPUs (Intel Xeon).", "Together these used 16 vCPU-minutes."]}}